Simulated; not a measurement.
{"series": "Ir(MeCp)(cod)* + O* → Ir(cyclo[CCH2CH2CHCHCH2CH2CH])(MeCp)* + OH* (MeCp is methylcyclopentadienyl, C6H7) (cod is 1,5-cyclooctadiene, C8H12) on Ir(111)", "what_changes": "the layer that covers the face", "about": "These values are gathered from the members' own records, and the series may have further members that aren't given here. A pair of members is compared in the methods that have both. The methods disagree on it if two put it in opposite orders, each by more than any stated margin, and it's otherwise too close to tell if one is within that margin. Signs are counted likewise. A percentage is null where the mean size is within the margin. Agreement between methods doesn't show that they're right.", "quantities": [{"quantity": "the top above the reactants, in eV", "methods_and_checks": ["Plane-wave PAW DFT. rev-vdW-DF2 made the structures and vibrations, from starts that learned potentials proposed, and r²SCAN+rVV10, optB88-vdW and RPBE are single points on those structures. optB88-vdW is close kin to rev-vdW-DF2, so their agreement shows little. RPBE has no dispersion, so it binds large fragments too weakly, to the slab and to each other. A star marks what is adsorbed. Energies are electronic, with no zero-point energy unless they say so. PET-MAD ran with D3 dispersion. A covered cell keeps its whole layer, and no barrier to getting through that is counted. Against 15 barriers of small molecules on Ru, Rh, Ir and NiAl, derived from measurements (three are those of functionals that match molecular beams, one of them RPBE), the mean absolute error was 0.41 eV (46% of the mean size) in rev-vdW-DF2, 0.50 (55%) in r²SCAN+rVV10, 0.35 (39%) in optB88-vdW and 0.16 (18%) in RPBE. On average rev-vdW-DF2 put the 7 from the gas 0.56 eV (77%) too low, the 5 splittings on the surface 0.29 eV (31%) too low and the 3 recombinations 0.28 eV (22%) too high. In rev-vdW-DF2, 29 differences between them of over 0.2 eV (0.87 on average) were 58% off, and 86% had the right sign. So rev-vdW-DF2 missed our pass mark (0.2 eV and 25%, with differences under 50% off and 85% right in sign). RPBE met it. Trends between faces are barely tested. No measured case had a halogen, a precursor or a large ligand, or was on Mo or a silicide. That check is of clean faces. Among spectators only two values were checked, water's binding among O on Ru and CO's barrier to burning among O on Rh (with 0.44 of a layer, against the measured 0.5), and the mean absolute error was 0.18 eV (20% of the mean size) in rev-vdW-DF2, 0.33 (37%) in r²SCAN+rVV10, 0.18 (21%) in optB88-vdW and 0.27 (30%) in RPBE. These are too few for a pass."], "members": [{"member": "none", "r²SCAN+rVV10": 1.12, "optB88-vdW": 1.07, "RPBE": 1.4}, {"member": "O*, 8 in the cell, or 5.0 a nm²", "note": "Its own record lists doubts.", "rev-vdW-DF2": 1.09, "r²SCAN+rVV10": 1.02, "optB88-vdW": 1.14, "RPBE": 1.65}, {"member": "O*, 12 in the cell, or 7.4 a nm²", "note": "Its own record lists doubts.", "rev-vdW-DF2": 1.26, "r²SCAN+rVV10": 1.33, "optB88-vdW": 1.28, "RPBE": 1.18}]}]}